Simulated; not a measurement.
{"material": "amorphous Ta₇₂Zr₂₃Nb₅ oxide", "nominal_atomic_percent": {"Nb": 1.48, "O": 70.46, "Ta": 21.27, "Zr": 6.79}, "how_its_cells_were_made": "The learned potential PET-MAD-S 1.6 cooled 6 melts of about 99 atoms (starting temperature 4000 to 4500 K) at 88 to 99 K/ps, with its pressure corrected to DFT's, to 45% of their starting temperature, and then to 300 K in a few ps. VASP, in r²SCAN+rVV10 without spin, then relaxed each glass's atoms and volume at 0 K. Springs kept the hot anions from pairing. So fast a quench leaves more disorder than a real glass has, and the composition may really crystallise or unmix.", "cell": "Number 5 of 5. One cell's values scatter about the glass's.", "atoms_in_the_cell": {"Nb": 2, "O": 72, "Ta": 22, "Zr": 6}, "structure": {"method": "A learned potential's quench, last relaxed in r²SCAN+rVV10 by our DFT code.", "cubic_cell_side_angstrom": 11.408, "positions_angstrom": {"Nb": [[10.95, 5.89, 2.65], [4.66, 9.37, 1.34]], "O": [[10.41, 4.95, 4.29], [5.09, 4.06, 3.82], [10.96, 5.74, 7.08], [2.07, 1.99, 4.8], [0.57, 1.52, 6.77], [7.77, 10.9, 10.82], [0.07, 9.21, 3.25], [3.35, 6.14, 3.73], [2.84, 9.81, 1.18], [6.86, 2.32, 7.2], [10.37, 1.97, 4.61], [9.56, 3.63, 9.88], [0.77, 0.81, 2.84], [9.57, 10.63, 2.17], [7.76, 3.86, 0.59], [7.45, 0.87, 2.52], [5.5, 1.32, 4.26], [3.05, 1.36, 8.2], [7.32, 6.47, 11.15], [7.67, 3.09, 4.5], [5.39, 11.24, 0.67], [9.57, 7.1, 3.58], [9.52, 2.63, 2.33], [9.39, 8.91, 0.34], [4.17, 11.08, 9.78], [6.2, 4.89, 6.47], [0.19, 5.54, 10.12], [0.28, 10.95, 0.52], [6.56, 11.33, 8.7], [8.85, 4.15, 7.58], [1.82, 4.63, 5.84], [8.94, 6.34, 8.94], [9.87, 10.33, 7.52], [5.59, 10.13, 2.87], [5.1, 5.12, 1.06], [10.93, 7.47, 1.62], [2.66, 3.97, 11.05], [7.98, 8.71, 9.43], [10.91, 10.74, 5.34], [5.45, 8.44, 5.42], [7.6, 9.76, 6.98], [6.53, 6.38, 3.6], [3.89, 8.92, 8.19], [5.53, 2.42, 1.26], [8.43, 0.31, 5.11], [0.17, 3.08, 0.32], [4.08, 2.45, 6.11], [9.18, 1.17, 8.44], [9.49, 1.39, 0.05], [10.14, 10.58, 9.81], [10.45, 8.38, 5.8], [7.08, 2.09, 10.2], [3.74, 6.32, 6.66], [10.21, 5.0, 1.19], [8.36, 9.14, 4.18], [4.09, 10.99, 6.43], [6.77, 4.43, 9.18], [1.88, 10.74, 4.8], [4.81, 7.78, 2.32], [7.66, 8.32, 1.88], [8.38, 6.45, 6.23], [1.3, 5.39, 1.93], [3.58, 0.51, 2.73], [5.64, 8.75, 11.28], [0.91, 1.33, 9.68], [2.49, 1.33, 0.3], [4.62, 2.22, 10.17], [6.17, 7.14, 8.05], [2.28, 8.24, 5.73], [0.64, 6.89, 4.48], [1.46, 10.47, 8.01], [1.94, 3.59, 8.65]], "Ta": [[5.01, 5.61, 2.86], [2.35, 6.3, 5.26], [2.58, 2.27, 9.91], [0.47, 0.93, 4.74], [7.51, 8.19, 11.25], [0.7, 9.12, 4.95], [5.83, 0.56, 10.3], [8.03, 2.64, 8.58], [9.61, 8.71, 2.34], [8.98, 10.07, 5.77], [5.57, 0.94, 2.33], [8.31, 10.41, 8.79], [9.72, 10.97, 0.25], [4.77, 7.81, 7.01], [1.04, 4.66, 0.19], [10.08, 6.42, 5.49], [10.25, 5.14, 8.79], [3.3, 10.79, 8.1], [1.82, 0.08, 1.44], [9.51, 3.22, 0.56], [7.32, 5.63, 7.74], [8.63, 1.75, 3.78]], "Zr": [[5.89, 3.12, 5.53], [11.28, 0.31, 8.37], [6.01, 3.86, 11.16], [2.2, 2.87, 6.8], [6.51, 8.39, 3.67], [3.64, 0.7, 4.82]]}}, "density": {"method": "The volume that VASP's r²SCAN+rVV10 gave after the learned potential's quench.", "known_error": "It was 4% from the measured density (root mean square) in 45 oxide glasses and dense films.", "g_per_cm3": 6.56}, "thermal_conductivity": {"method": "Calculated by the harmonic theory of Allen and Feldman, in r²SCAN+rVV10 without spin, by our plane-wave PAW DFT code. That relaxed the cell's atoms again at its volume, to 0.003 eV/Å, and found its force constants by perturbation theory, at 500 eV and Γ. They were interpolated to 4×4×4 wavevectors, with the long-ranged forces of the Born charges. A mode's diffusivity sums its couplings to the others by the heat flux, and we gave that sum's delta function a Gaussian's standard deviation of 1.1 meV, which is four spacings of the lower half of the modes. The modes have Bose–Einstein statistics, and the structure is frozen at every temperature. Anharmonicity, the long free paths of sound waves, any electrons' heat and a film's interfaces are left out.", "known_error": "It usually reads low, and it failed its check on films. For about 55 bulk oxide glasses at room temperature, it gave a median 0.8 of the measured value, and 0.65 to 1.1 for eight in ten. About a quarter of those were measured as diffusivities, which we multiplied by our own heat capacities. For 19 oxide and nitride films the median was 0.8 too, but that range was 0.5 to 1.6, and it predicted the changes between one laboratory's films no better than assuming none. In–Zn and In–Ga–Zn oxides read 0.45 to 0.75, and no oxide of Hf or Zr could be checked. Other temperatures are nearly unchecked, and the cold values can be much lower still, as Si₃N₄'s was at 100 K.", "cautions": ["Some of these results are doubtful; see the notes after them."], "at_300_k_w_per_m_k": 0.614, "along_x_y_and_z_at_300_k_w_per_m_k": [0.61, 0.552, 0.681], "by_temperature_w_per_m_k": {"100 K": 0.324, "150 K": 0.43, "200 K": 0.51, "250 K": 0.57, "300 K": 0.614, "400 K": 0.673, "500 K": 0.708, "600 K": 0.73}, "notes_on_the_results": {"cautions": ["In this cell, some interpolated modes away from Γ are imaginary, and are left out."]}}, "dielectric_response": {"method": "Perturbation theory in r²SCAN+rVV10 by our DFT code, on a shifted 2×2×2 mesh, with the ions' part from the harmonic modes at Γ. One soft mode can dominate that part in a cell.", "known_error": "These weren't themselves checked against measurements. In 356 oxide cells both constants were a median 2% above those of a method in VASP, whose static constant erred by about 25% against measured oxides. That one was 1.6 to 1.8 times too high for five of nine films with much La or Zr, and only 0.4 to 0.6 of the four highest measured constants, those of Nb₂O₅, SrTa₂O₆, LaLuO₃ and a bismuth borate.", "electronic_dielectric_constant": 4.04, "static_dielectric_constant": 19.3, "mean_born_charges_e": {"Nb": 5.32, "O": -2.39, "Ta": 5.83, "Zr": 5.53}}, "notes_on_the_results": {"remarks": ["One melt gave no relaxation. The relaxation stalled."]}, "run_times": ["r²SCAN+rVV10 relaxation, perturbation theory with a field and Allen–Feldman sums in our DFT code (102 atoms): 719 s on 16 vCPUs (AMD EPYC)."]}